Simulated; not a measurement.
{"formula": "Sr4As2Te", "space_group": "Fd-3m", "property": "band gap under pressure", "method": {"name": "r²SCAN+rVV10, from cells of slightly less and more volume with the shape and atoms relaxed, at 0 K", "program": "dft", "known_error": "In our tests of r²SCAN on nine mostly stiff crystals without moments, the gap's dE/d ln V was on average 1.0 eV from the measured one and its dE/dP 7 meV per GPa, though a soft crystal's error per GPa can be many times that."}, "notes": ["The slopes leave out spin–orbit coupling, which can change them.", "The remaining notes are on the crystal's structure and ground state.", "The gap in r²SCAN+rVV10 is typically 20 to 30% too narrow, by our tests."], "caution": "Some of these results are doubtful; see the notes after them.", "structure": {"origin_choice": 2, "cell": {"a": 13.2}, "sites": [["Sr", "32e", 0.2333, 0.2333, 0.2333], ["As", "16c", 0, 0, 0], ["Te", "8b", 0.375, 0.375, 0.375]], "relaxed_in": "r²SCAN+rVV10", "starting_structure": "a calculated one from the Alexandria database"}, "values": {"gap_slope_with_pressure_meV_per_GPa": 13.0, "gap_slope_with_log_volume_eV": -0.4, "least_direct_gap_slope_with_log_volume_eV": -0.47, "hydrostatic_bulk_modulus_GPa": 30.7}, "ground_state": {"method": "r²SCAN+rVV10", "program": "dft", "energy_above_hull_meV_per_atom": 102, "band_gap_eV": 1.5, "band_gap_with_spin_orbit_eV": 1.46, "magnetic_order": "none"}, "notes_on_the_results": {"notes": ["With 2% less and more volume (steps of 0.02 in ln V), and the shape and atoms relaxed, the pressure changes by +0.64 and −0.59 GPa, which is a bulk modulus of 30.7 GPa.", "The r²SCAN+rVV10 gap changes by +7 meV when squeezed and by −9 meV when stretched, so dE/d ln V is −0.40 eV and dE/dP is 13.0 meV per GPa.", "The least direct gap changes by +7 meV when squeezed and by −11 meV when stretched, so its dE/d ln V is −0.47 eV and its dE/dP is 15.3 meV per GPa.", "A slope of under 1 eV in the volume is within the method's error, so even its sign is unsure.", "The remaining notes are on the crystal's structure and ground state.", "The crystal's relaxation began in space group I4_1/amd with 14 atoms in the primitive cell, and ended within 0.03 Å of the higher symmetry of space group Fd-3m."]}, "run_times": {"this_property": ["r²SCAN+rVV10 relaxation in a fixed cell, 5 runs (14 atoms, 75 k-points): from 9 s (1 step) to 19 s (3 steps) on 16 vCPUs (AMD EPYC), summing to 64 s.", "r²SCAN+rVV10 single point with band energies, 3 runs (14 atoms, 16 k-points): from 9 s to 10 s (both of those: bands at 25 k-points) on 16 vCPUs (AMD EPYC), summing to 29 s.", "Together these used 25 vCPU-minutes."]}}